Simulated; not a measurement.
{"formula": "CaAu3Sn", "space_group": "P4/nmm", "property": "optical response and colour of a metal", "method": {"name": "r²SCAN", "program": "dft", "known_error": "In our tests on 21 metals, its reflectance near 633 nm missed the measured one by 4 percentage points in the median, but by 19 to 28 in copper, TiN and AuAl₂, and in an earlier test by 38 in VN."}, "notes": ["The spectrum is that of independent particles, without local fields or spin–orbit coupling. The free electrons' damping isn't calculated, but taken as 0.1 eV. The transitions between bands are smeared by 0.1 eV, and their lifetimes, which would smooth peaks and dips, are left out.", "A reflectance is a flat surface's at normal incidence, and the colour is that of its mirror reflection in daylight. They and ε are means over polarisations. The film is free-standing and has that mean ε, and the sunlight is AM1.5G. The sphere is far smaller than the wavelength, and a value for a range is a mean over photon energy.", "r²SCAN puts the filled d bands of Au too high, so any transitions from them begin too low, in a true metal by some tenths of an eV.", "The lowest plasmon is taken as the first energy at which ε₁ rises through zero with an ε₂ under 2, or under 5 if that zero is sharp. The strongest peak of energy loss can lie far higher. Over 8 eV ε₁ often grazes zero, so the plasmon can be many eV wide, and another zero could have counted. Its energy hasn't been tested against measurement."], "values": {"unscreened_plasma_energy_of_free_electrons_eV": 4.48, "least_unscreened_plasma_energy_over_polarisations_eV": 4.25, "polarisation_of_plasmon_and_onset": "along c", "lowest_plasmon_eV": 10.31, "interband_onset_eV": null, "reflectance_percent": {"450 nm": 47, "550 nm": 67, "633 nm": 69, "650 nm": 69}, "permittivity_at_633_nm": {"ε1": -13, "ε2": 15}, "interband_ε2": {"0.5 eV": 57, "0.75 eV": 47, "1 eV": 47, "1.25 eV": 37, "1.5 eV": 23, "2 eV": 14, "3 eV": 7.1, "5 eV": 5.4}, "plasmonic_quality_−ε1/ε2_at_633_nm": 0.83, "colour_CIELAB": {"L*": 85, "a*": -3, "b*": 15, "C*": 16}, "sunlight_absorbed_by_an_opaque_piece_percent": 34, "daylight_through_a_10_nm_film_percent": 34, "width_of_hyperbolic_range_eV": 0.0, "absorption_of_a_small_sphere_in_water_um2_per_um3": {"400 to 700 nm": 26, "700 to 1350 nm": 4.2}, "mean_interband_ε2_from_800_to_2500_nm": 42}, "structure": {"origin_choice": 2, "cell": {"a": 6.13, "c": 6.071}, "sites": [["Ca", "2a", 0.75, 0.25, 0], ["Au", "2c", 0.25, 0.25, 0.1973], ["Au", "4e", 0, 0, 0.5], ["Sn", "2c", 0.25, 0.25, 0.7673]], "relaxed_in": "r²SCAN", "starting_structure": "a guess, made by putting other elements into a structure that a learned potential had relaxed, and scaling its cell"}, "ground_state": {"method": "r²SCAN", "program": "dft", "energy_above_hull_meV_per_atom": 80, "magnetic_order": "none"}, "notes_on_the_results": {"notes": ["The free electrons' plasma energy is 4.48 eV (4.2 across c and 4.9 along c). The plasmon is given for light polarised along c, where the crystal conducts best. With the transitions between bands, the lowest plasmon lies at 10.31 eV, where that polarisation's ε₁ rises through zero and ε₂, with the free electrons' part, is 1.5.", "For light polarised along c, the ε₂ of the transitions between bands is already over 1 at 0.3 eV, the lowest energy that is looked at, so no onset is given. A clear window, in which it stays under 1 just above the plasmon, is looked for only where the plasmon lies under 5 eV.", "At 633 nm, depending on the polarisation, it reflects 68% across c and 71% along c, a contrast of 3 points.", "The absorption of a small sphere of it in water has no strong, clear peak between 0.5 and 5 eV, but rises to 92 μm² per μm³ by 5 eV. The sphere's plasmon needs ε₁ near −3.5 and a small ε₂.", "From 6.82 eV to 7.07 eV, ε₁ is negative for one polarisation and positive for another, and that is the widest of several such stretches. But to count as hyperbolic it has to be larger in size than ε₂ in both, and no such range is 0.05 eV wide. Within that stretch it comes nearest at 6.92 eV, where ε is 0.11 + 3.0i across c and −0.72 + 2.8i along c.", "The remaining notes are on the crystal's structure and ground state.", "Another structure of this formula, one from Alexandria in space group P2_1/c, lies 24 meV per atom below the crystal."]}, "run_times": {"this_property": ["r²SCAN single point with independent-particle optics (10 atoms, 250 k-points, 157 bands, k·p interpolation between the k-points): 2.0 min on 4 vCPUs (Intel Xeon)."]}}